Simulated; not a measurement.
{"formula": "BaSi6ON8", "space_group": "Imm2", "property": "surface energy and band edges", "of": {"face": "(1 1 0)", "termination": "half a plane of Ba, with N at 0.64 Å beneath it as cut"}, "method": {"name": "r²SCAN on a slab, with HSE06 for the band edges that are marked so", "program": "dft", "known_error": "In our tests on ten faces, ionisation energies were on average 0.4 eV off in HSE06 and 0.8 in r²SCAN, and up to 1.1 and 1.7 too low (MgO), and seven faces' affinities 0.3 and 0.4 eV off on average, and up to 0.9 and 1.2; the surface energy is untested."}, "notes": ["The band edges are the crystal's own, and leave out the face's states in the gap.", "The cut leaves half of one plane on each side, and a face that ends in a whole plane can have very different values.", "The cut breaks 16.3 Ba–N (2.81 to 3.38 Å) and 6.5 Si–N (1.74 Å) bonds per nm², besides 6.5 Ba–N (3.54 Å) contacts, for the two new faces together.", "The slab is bare and stoichiometric. A learned potential (PET-OMat) chose its cut and starting positions, from which r²SCAN relaxed it, with its middle held. A reconstruction may have been missed.", "The remaining notes are on the crystal's structure and ground state.", "The gap in r²SCAN is typically 20 to 30% too narrow, by our tests."], "caution": "Some of these results are doubtful; see the notes after them.", "values": {"surface_energy_J_per_m2": 1.89, "ionisation_energy_eV": 5.02, "electron_affinity_eV": 0.22, "ionisation_energy_hse06_eV": 5.6, "electron_affinity_hse06_eV": -0.03, "gap_at_face_eV": 3.32, "filled_surface_states_above_valence_top_eV": 0.24, "empty_surface_states_below_conduction_bottom_eV": 1.24, "tensile_surface_stress_averaged_over_directions_N_per_m": -0.4, "outer_atoms_move_out_from_slab_middle_A": {"Ba": -0.47}}, "structure": {"cell": {"a": 8.12, "b": 9.717, "c": 4.841}, "sites": [["Ba", "2a", 0, 0, 0], ["Si", "4d", 0, 0.339, 0.4615], ["Si", "8e", 0.1959, 0.3406, 0.9653], ["O", "2b", 0, 0.5, 0.379], ["N", "4c", 0.2282, 0, 0.4356], ["N", "4d", 0, 0.3121, 0.8111], ["N", "8e", 0.1747, 0.2776, 0.3037]], "relaxed_in": "r²SCAN", "starting_structure": "a calculated one from the Materials Project", "slab": {"atoms": 96, "thickness_A": 18.7, "surface_cell": {"a": 4.84, "b": 12.66, "gamma": 90.0}}}, "ground_state": {"method": "r²SCAN", "program": "dft", "energy_above_hull_meV_per_atom": 0, "magnetic_order": "none"}, "notes_on_the_results": {"notes": ["The lowest of the face's empty states lies only 1.46 eV under the vacuum level, and so may reach well outside the face.", "Another cut of this face gives 1.79 J/m², as the mean of its two sides."]}, "run_times": {"this_property": ["The learned potential PET-OMat, first guess at the structure, which DFT may not use (16 atoms): 14 s on 4 vCPUs (AMD EPYC).", "The learned potential PET-OMat, screening and relaxations of candidate slabs, 3 runs (at most 128 atoms): from 3.4 min (1 face) to 11 min (12 faces) on 16 vCPUs, summing to 18 min.", "r²SCAN single point, 18 runs: from 13 s (64 atoms, 4 k-points, cell with vacuum) to 5.8 min (160 atoms, 32 k-points, cell with vacuum) on 16 vCPUs (AMD EPYC), summing to 19 min.", "r²SCAN single point, 7 runs: from 8 s (16 atoms, 54 k-points) to 29 s (32 atoms, 40 k-points) on 4 vCPUs (AMD EPYC), summing to 2.5 min.", "r²SCAN relaxation in a fixed cell, 8 runs (cell with vacuum): from 19 s (48 atoms, 8 k-points, 6 steps) to 2.3 min (160 atoms, 6 k-points, 7 steps) on 16 vCPUs (AMD EPYC), summing to 6.6 min.", "r²SCAN single point with band energies, 4 runs (cell with vacuum): from 76 s (96 atoms, 9 k-points, bands at 17 k-points) to 5.5 min (160 atoms, 15 k-points, bands at 17 k-points) on 16 vCPUs (AMD EPYC), summing to 9.4 min.", "r²SCAN single point with band energies, 2 runs (16 atoms, bands at 1 k-point): 8 s (32 k-points) and 8 s (45 k-points) on 4 vCPUs (AMD EPYC).", "HSE06 single point with band energies (16 atoms, 32 k-points, bands at 3 k-points): 14 s on 16 vCPUs (AMD EPYC).", "HSE06 single point, 4 runs (cell with vacuum): from 50 s (64 atoms, 4 k-points) to 3.8 min (96 atoms, 6 k-points) on 16 vCPUs (AMD EPYC), summing to 6.5 min.", "Together these used 16 vCPU-hours.", "These runs were for 5 cuts of its faces together."]}}